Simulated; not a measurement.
{"formula": "Na4Au2BiSb", "space_group": "Amm2", "property": "orbital make-up of the electronic states", "method": {"name": "r²SCAN+rVV10, with Löwdin's projections of the states", "program": "our DFT code", "known_error": "In our tests on 61 crystals, our DFT code and VASP agreed within 0.05 eV on a centre and 1 point on a share nine times in ten, but another choice of orbitals often changes a share by 10 to 60% of itself, and typically moves a centre by 0.1 eV, or by 0.3 for an early metal's d and 0.7 for a metal's p."}, "notes": ["Our DFT code projects the states on free atoms' orbitals, made orthogonal by Löwdin's method, and our own script averages over energy, so counts and shares are approximate.", "A shell's centre is the mean energy of the middle 80% of its filled states, over all its element's atoms, and its marks are the means around their 10% and 90% points. Its count includes its share of the bonds, so a formally empty shell has one too.", "Energies are from the valence-band top, and states are counted down to −12 eV, or −17 for Bi 6s, Bi 6p, Sb 5s and Sb 5p. A shell may have gaps between its marks, so its centre is a mean and needn't be a level. Weight in a distant band can pull a mark far out, and the centre too.", "The shares of the highest filled and the lowest empty state are means over any states that are degenerate with them. Those within 0.3 eV can differ, since a flatter band nearby can outweigh that state.", "These states are calculated without spin–orbit coupling, which would split Au 5d, Bi 6p and Sb 5p, and could mix or swap the make-up of the band edges.", "The remaining notes are on the crystal's structure and ground state.", "The ground state's two gaps alone don't show whether spin–orbit coupling has inverted the bands.", "Without spin–orbit coupling, the gap in r²SCAN+rVV10 of a compound of Pb, Bi or Po can be far wider than the real one, as it is in PbTe and Bi₂Te₃.", "With spin–orbit coupling a gap in r²SCAN+rVV10 is usually too narrow, unless the bands are inverted, so it needn't be nearer the real one than the gap without."], "caution": "Some of these results are doubtful; see the notes after them.", "structure": {"cell": {"a": 5.835, "b": 9.261, "c": 7.58}, "sites": [["Na", "4d", 0, 0.1777, 0], ["Na", "4e", 0.5, 0.1807, 0.3353], ["Au", "4c", 0.2495, 0, 0.6772], ["Bi", "2a", 0, 0, 0.3671], ["Sb", "2b", 0.5, 0, 0.9729]], "relaxed_in": "r²SCAN+rVV10", "starting_structure": "a calculated one from the Open Quantum Materials Database"}, "values": {"filled_shells": {"Au 5d": {"electrons_per_atom": 9.8, "centre_eV": -4.0, "lower_mark_eV": -5.0, "upper_mark_eV": -2.8}, "Bi 6s": {"electrons_per_atom": 1.8, "centre_eV": -10.6, "lower_mark_eV": -10.8, "upper_mark_eV": -6.8}, "Bi 6p": {"electrons_per_atom": 4.3, "centre_eV": -1.74, "lower_mark_eV": -4.5, "upper_mark_eV": -0.5}, "Sb 5s": {"electrons_per_atom": 1.7, "centre_eV": -8.89, "lower_mark_eV": -9.4, "upper_mark_eV": -4.2}, "Sb 5p": {"electrons_per_atom": 4.3, "centre_eV": -1.91, "lower_mark_eV": -4.7, "upper_mark_eV": -0.5}}, "shares_within_0.3_eV_of_the_valence_band_top_percent": {"Bi 6p": 33, "Sb 5p": 30, "Au 5d": 22, "the rest": 15}, "shares_within_0.3_eV_of_the_conduction_band_bottom_percent": {"Bi 6p": 4, "Sb 5p": 3, "Sb 5s": 1, "Au 5d": 1, "Bi 6s": 1, "the rest": 90}, "shares_of_the_highest_filled_state_percent": {"Sb 5p": 44, "Bi 6p": 43, "Au 5d": 9, "the rest": 4}, "shares_of_the_lowest_empty_state_percent": {"Sb 5p": 1, "the rest": 99}}, "ground_state": {"method": "r²SCAN+rVV10", "program": "our DFT code", "energy_above_hull_meV_per_atom": 2, "magnetic_order": "none"}, "notes_on_the_results": {"notes": ["The rest of the states lies in shells that aren't named, such as most elements' outer s, or in no orbital, as between the atoms. At the conduction-band bottom it is so large that the named shells are a poor description. Most metals' empty p shells aren't projected on, so their neighbours' counts and shares take in part of that weight."]}, "run_times": {"this_property": ["Our DFT code, r²SCAN+rVV10 single point with density of states (8 atoms, 5×5×5 k-mesh, 10×10×10 k-mesh for the density of states): 41 s on 16 vCPUs (Intel Xeon)."]}}